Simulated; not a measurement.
{"formula": "CaAgSnTe3", "space_group": "P2_1/m", "property": "orbital make-up of the electronic states", "method": {"name": "r²SCAN+rVV10, with Löwdin's projections of the states", "program": "our DFT code", "known_error": "In our tests on 61 crystals, our DFT code and VASP agreed within 0.05 eV on a centre and 1 point on a share nine times in ten, but another choice of orbitals often changes a share by 10 to 60% of itself, and typically moves a centre by 0.1 eV, or by 0.3 for an early metal's d and 0.7 for a metal's p."}, "notes": ["Our DFT code projects the states on free atoms' orbitals, made orthogonal by Löwdin's method, and our own script averages over energy, so counts and shares are approximate.", "A shell's centre is the mean energy of the middle 80% of its filled states, over all its element's atoms, and its marks are the means around their 10% and 90% points. Its count includes its share of the bonds, so a formally empty shell has one too.", "Energies are from the Fermi level, and states are counted down to −12 eV, or −17 for Sn 5s, Sn 5p, Te 5s and Te 5p. A shell may have gaps between its marks, so its centre is a mean and needn't be a level. Weight in a distant band can pull a mark far out, and the centre too.", "Densities of states are of both spins, and are converged to about 5%, except beside narrow peaks and in dips. Those at the Fermi level are averaged over about 0.1 eV, so beside a steep edge they take in its tail.", "The rest of the states lies in shells that aren't named, such as most elements' outer s, or in no orbital, as between the atoms. Most metals' empty p shells aren't projected on, so their neighbours' counts and shares take in part of that weight.", "The empty d shell of Ca is projected on for the shares, and not for the counts.", "The d shell of Ca is wide enough to take in part of the neighbours' states, so its weight at the Fermi level can be too high.", "These states are calculated without spin–orbit coupling, which would split Sn 5p and Te 5p."], "structure": {"cell": {"a": 8.769, "b": 4.373, "c": 9.402, "beta": 102.02}, "sites": [["Ag", "2e", 0.0729, 0.25, 0.0752], ["Ca", "2e", 0.1694, 0.25, 0.7449], ["Sn", "2e", 0.6605, 0.25, 0.6494], ["Te", "2e", 0.1038, 0.25, 0.3822], ["Te", "2e", 0.5842, 0.25, 0.3218], ["Te", "2e", 0.7344, 0.25, 0.9816]], "relaxed_in": "r²SCAN+rVV10", "starting_structure": "a calculated one from the Alexandria database"}, "values": {"filled_shells": {"Ag 4d": {"electrons_per_atom": 9.9, "centre_eV": -4.45, "lower_mark_eV": -5.2, "upper_mark_eV": -2.8}, "Sn 5s": {"electrons_per_atom": 1.7, "centre_eV": -6.37, "lower_mark_eV": -10.2, "upper_mark_eV": -0.7}, "Sn 5p": {"electrons_per_atom": 2.0, "centre_eV": null, "lower_mark_eV": null, "upper_mark_eV": -1.6}, "Te 5s": {"electrons_per_atom": 1.8, "centre_eV": -11.05, "lower_mark_eV": -11.8, "upper_mark_eV": -7.6}, "Te 5p": {"electrons_per_atom": 4.7, "centre_eV": -2.4, "lower_mark_eV": -5.1, "upper_mark_eV": -0.7}}, "states_at_the_fermi_level_per_eV_per_atom": 0.44, "mean_states_per_eV_per_atom_in_ranges_from_the_fermi_level": {"−1.5 to 0 eV": 0.65, "−0.3 to 0 eV": 0.44, "0 to 0.3 eV": 0.36, "0 to 1.5 eV": 0.11}, "shares_at_the_fermi_level_percent": {"Te 5p": 66, "Sn 5s": 16, "Ca 3d": 6, "Ag 4d": 3, "Sn 5p": 2, "Te 5s": 1, "the rest": 4}, "states_at_the_fermi_level_per_eV_per_atom_of_its_element": {"Ag 4d": 0.088, "Ca 3d": 0.17, "Sn 5s": 0.43, "Sn 5p": 0.061, "Te 5s": 0.009, "Te 5p": 0.58}}, "ground_state": {"method": "r²SCAN+rVV10", "program": "our DFT code", "energy_above_hull_meV_per_atom": 111, "magnetic_order": "none"}, "notes_on_the_results": {"notes": ["Part of Sn 5p lies far down, among the s bands, which pull its lower mark down to −11.2 eV, and can pull its centre too, which comes out at −4.29 eV, so neither is given as a value.", "Within 1.5 eV of the Fermi level the density of states, per eV and atom and averaged over about 0.1 eV, is highest (0.97) at −1.10 eV. Unaveraged, it is under 0.002, as in a gap or a very light band, from about +0.78 to +1.68 eV."]}, "run_times": {"this_property": ["Our DFT code, r²SCAN+rVV10 single point with density of states, 2 runs (12 atoms, 128 k-points, 840-point k-mesh for the density of states): 76 to 77 s each on 16 vCPUs (Intel Xeon).", "Of these, the runs added for the analysis of the shells (methods run: r²SCAN+rVV10) used 21 vCPU-minutes.", "Of these, the runs added for the analysis of the Fermi level (methods run: r²SCAN+rVV10) used 20 vCPU-minutes.", "A calculation may also rest on runs that weren't added for it."]}}